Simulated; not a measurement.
{"formula": "TlCrBr3", "space_group": "Pm-3m", "property": "Bader charges", "method": {"name": "r²SCAN+U+rVV10 (U = 1 eV on Cr), with Bader's analysis of the density", "program": "our DFT code", "known_error": "In our tests on over 100 crystals, our DFT code's and VASP's mean charges of an element differed by 0.01 e in the median, and by about 0.3 e at most, in perchlorates, where our DFT code's match a calculation with all the electrons."}, "notes": ["A Bader charge is not an oxidation state: in a salt it's usually smaller, and in an alloy it also counts how the atoms share the space.", "Our own script averages the atoms' charges, and gives any maximum of the density on a bond between two like atoms of a non-metal or metalloid to those atoms.", "Electrons between the atoms, as in an electride, count as an atom's unless the density has a maximum there.", "The values leave out spin–orbit coupling.", "The remaining notes are on the crystal's structure and ground state.", "r²SCAN+U+rVV10 can choose the wrong magnetic order, or give one to a crystal that really has none."], "caution": "The crystal's structure or ground state is in some doubt; see the notes after the results.", "structure": {"cell": {"a": 5.2}, "sites": [["Tl", "1a", 0, 0, 0], ["Cr", "1b", 0.5, 0.5, 0.5], ["Br", "3c", 0, 0.5, 0.5]], "relaxed_in": "r²SCAN+U+rVV10 (U = 1 eV on Cr)", "starting_structure": "a calculated one from the Alexandria database"}, "values": {"mean_charges_e": {"Tl": 0.76, "Cr": 1.26, "Br": -0.67}, "mean_basin_volumes_Å3": {"Tl": 32.2, "Cr": 11.6, "Br": 32.3}}, "ground_state": {"method": "r²SCAN+U+rVV10", "program": "our DFT code", "energy_above_hull_meV_per_atom": 36, "magnetic_order": "ferromagnetic"}, "notes_on_the_results": {"notes": ["The remaining notes are on the crystal's structure and ground state.", "The Cr ions lie on a symmetry axis and, by a rough count from the net moment, may have their d level partly filled, and no run started from a Jahn–Teller distortion that alternates from ion to ion. So r²SCAN+U+rVV10 could have missed a gap that needs such a distortion, or an order of the orbitals or charges.", "The crystal comes out as a metal with its U, which suits insulators: a U favours moments, and an order of charges or orbitals that would open a gap can be missed."]}, "run_times": {"this_property": ["Our DFT code, r²SCAN+U+rVV10 single point with Bader charges (5 atoms, 686 k-points, spin-polarised): 14 s on 4 vCPUs (AMD EPYC)."]}}